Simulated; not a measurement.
{"formula": "Tb5Ir4Ge10", "space_group": "P4/mbm", "property": "Bader charges", "method": {"name": "r²SCAN, with Bader's analysis of the density", "program": "our DFT code", "known_error": "In our tests on ten compounds of lanthanides with 4f in the core, our DFT code's charge on the lanthanide was 0.03 to 0.08 e higher than VASP's, and no other element's differed by more."}, "notes": ["Sites are numbered by element in the order of the structure's list, and are given only where an element's atoms differ by 0.05 e or more.", "A Bader charge is not an oxidation state: in a salt it's usually smaller, and in an alloy it also counts how the atoms share the space.", "Our own script averages the atoms' charges, and gives any maximum of the density on a bond between two like atoms of a non-metal or metalloid to those atoms.", "Electrons between the atoms, as in an electride, count as an atom's unless the density has a maximum there.", "The values leave out spin–orbit coupling.", "The remaining notes are on the crystal's structure and ground state.", "Tb is calculated as trivalent, with its 4f electrons held in the core, so their moment and levels are left out. Its PAW file is pslibrary's, regenerated with an added f projector that was set by agreement with VASP.", "The ground state's values with spin–orbit coupling are our DFT code's without it, plus the changes that VASP finds in r²SCAN, since our DFT code can't add it with our PAW files that hold 4f electrons in the core."], "structure": {"cell": {"a": 12.97, "c": 4.332}, "sites": [["Tb", "2a", 0, 0, 0], ["Tb", "4h", 0.1148, 0.6148, 0.5], ["Tb", "4h", 0.326, 0.826, 0.5], ["Ir", "8i", 0.0202, 0.2452, 0], ["Ge", "4g", 0.4327, 0.9327, 0], ["Ge", "8i", 0.1635, 0.7993, 0], ["Ge", "8j", 0.0046, 0.157, 0.5]], "relaxed_in": "r²SCAN", "starting_structure": "a calculated one from the Materials Project"}, "values": {"mean_charges_e": {"Tb": 1.61, "Ir": -1.32, "Ge": -0.28}, "charges_of_unlike_sites_e": {"Tb1": 1.62, "Tb2": 1.66, "Tb3": 1.56, "Ge1": -0.6, "Ge2": -0.28, "Ge3": -0.11}, "mean_basin_volumes_Å3": {"Tb": 16.8, "Ir": 22.5, "Ge": 19.0}}, "ground_state": {"method": "r²SCAN", "program": "our DFT code", "energy_above_hull_meV_per_atom": 8, "magnetic_order_without_4f_moments": "none"}, "run_times": {"this_property": ["Our DFT code, r²SCAN single point with Bader charges (38 atoms, 126 k-points): 92 s on 16 vCPUs (Intel Xeon)."]}}